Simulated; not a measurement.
{"material": "Pm-3m HfRu(111) on Cmcm CaAg(010)", "family": "joints between two conductors", "design": {"substrate": "CaAg", "film": "HfRu", "fit": 1}, "method": "One abrupt interface between two stoichiometric slabs in vacuum, at 0 K, with the film strained to the substrate. Indices are on the axes of each space group's standard setting. Each crystal was relaxed beforehand in r²SCAN+rVV10 in VASP. The learned potential PET-MAD ranked its faces and endings, and with D3 chose the arrangement, and but for magnetic metals and some other magnets set the film's thinning and inner displacements and each slab's far face, which DFT holds as they are. r²SCAN+rVV10 in our DFT code (PAW, 480 eV, dipole correction) relaxed up to 6 Å on each side of the interface, and the same atoms of each slab alone, for up to three pairs of endings. The values are those of the pair with the highest work of separation less the cost of its two cuts, which is the potential's less what the bare slabs gain in DFT.", "check_against_measurements": {"summary": "The works were compared with published values for 30 pairs. The 6 pairs of solid elements, whose values rest on estimated surface energies, were 0.27 J/m² off (root mean square), but the 24 of a metal on a carbide, nitride or boride, mostly measured as liquid drops and then raised by 28% (the median by which the solid metals' calculated surface energies exceed their liquids' measured surface tensions), were 1.3 J/m² too high on average, and their differences hardly beat predicting none (1.15 against 1.26 J/m²). The work functions of 41 faces, nearly all of elements, were 0.31 eV off, and 0.11 eV too low on average. Works between other compounds, and the distance, are unchecked. About a fifth of the library was added after this comparison: most of its magnets, ordered alloys and semimetals, every crystal of over 24 atoms, and those with Pr, Nd or a noble gas.", "properties": {"work of separation": {"bar": "missed, with an error in a change of 1.18 J/m², against a bar of 0.45 and 1.44 for predicting no change", "least_change_taken_as_resolved": "1.45 J/m²"}, "contact potential": {"bar": "missed, with an error in a change of 0.41 eV, against a bar of 0.30 and 0.82 for predicting no change", "least_change_taken_as_resolved": "0.45 eV"}}}, "warnings": ["Nothing tests how far the two crystals would react in time, or whether this interface could be grown. Other faces, endings or oxygen contents can give very different values."], "substrate": {"formula": "CaAg", "space_group": "Cmcm", "lattice_lengths_A": [3.979, 11.276, 4.695], "face": "(010)", "cells_in_the_ending": 1, "outer_planes_before_relaxing": "Ca, Ag at 0.8 Å, Ag at 2.4 Å", "on_the_relaxed_bare_face": "each element's outermost atom lies at a depth of 0.0 Å for Ca and 0.8 Å for Ag", "bare_work_function_eV": 2.76}, "film": {"formula": "HfRu", "space_group": "Pm-3m", "lattice_lengths_A": [3.219, 3.219, 3.219], "face": "(111)", "cells_in_the_ending": 1, "outer_planes_before_relaxing": "Ru, Hf at 0.9 Å, Ru at 1.9 Å, Hf at 2.8 Å", "on_the_relaxed_bare_face": "each element's outermost atom lies at a depth of 0.0 Å for Ru and 0.7 Å for Hf", "note": "The lattice lengths are the unstrained crystal's, and the bare levels the strained film's.", "bare_work_function_eV": 4.23}, "fit": "2 cells of HfRu(111) on 2 of CaAg(010), with [10-1] along [001], in 37.4 Å² and 52 atoms; the film is strained by +3.1% and +0.9% in the plane and −1.5% along its normal", "values": {"work_of_separation_J_per_m2": 2.59, "shortest_distance_across_A": 2.7, "contact_potential_eV": 1.47}, "standard_errors": {}, "definitions": {"work_of_separation_J_per_m2": "The energy to part the interface into two relaxed slabs, with the film still strained.", "shortest_distance_across_A": "The shortest distance between an atom of the substrate and one of the film.", "contact_potential_eV": "The film's work function less the substrate's, on the bare faces that join."}, "search": ["the learned potential PET-MAD, with D3's dispersion, relaxed 32 placings of 2 pairs of endings, and has a work of separation of 2.70 J/m² for this one", "CaAg ends, before relaxing and in one cell of its face, in Ca, Ag at 0.8 Å, Ag at 2.4 Å", "HfRu ends, before relaxing and in one cell of its face, in Ru, Hf at 0.9 Å, Ru at 1.9 Å, Hf at 2.8 Å"], "other_endings": ["in the same DFT with HfRu ending in Hf, Ru at 0.9 Å, Hf at 1.9 Å, Ru at 2.8 Å, which ranks 0.68 J/m² behind: contact potential +0.58 eV and work of separation 1.89 J/m², with a bare work function of 3.33 eV for HfRu and Hf–Ag nearest across (its joined cell's furthest atom, of Ag, moved 0.73 Å)"], "bonding": "shortest distance across 2.70 Å (Ru–Ca, the film's atom first); contacts within 1.17 times their covalent radii and 0.7 Å of both atoms' shortest: Ru–Ca 16.1 per nm² at 2.70–3.33 Å, Ru–Ag 5.4 per nm² at 2.79–2.80 Å, Hf–Ca 5.4 per nm² at 3.20 Å, Hf–Ag 5.4 per nm² at 3.25–3.26 Å", "structure": {"cell_A": [[0.0, 4.695, 0.0], [-7.959, 0.0, 0.0], [0.0, 0.0, 40.96]], "symbols": "Ca Ag Ag Ca Ca Ag Ag Ca Ca Ag Ag Ca Ca Ag Ag Ca Ca Ag Ag Ca Ca Ag Ag Ca Hf Ru Hf Ru Hf Ru Hf Ru Hf Ru Hf Ru Hf Ru Hf Ru Hf Ru Hf Ru Hf Ru Hf Ru Hf Ru Hf Ru", "substrate_atoms": 24, "positions_from_the_learned_potential_A": [[-7.96, 1.18, 6.71], [-1.99, 3.52, 7.48], [-1.99, 1.17, 9.1], [-0.0, 3.52, 9.86], [-1.99, 1.17, 12.27], [-0.0, 3.52, 13.04], [-3.98, 1.17, 14.69], [-1.99, 3.52, 15.47], [-0.0, 1.13, 17.86], [-2.03, 3.45, 18.62], [-1.98, 0.98, 20.3], [-4.15, 4.03, 21.1], [-3.98, 1.18, 6.71], [-5.97, 3.52, 7.48], [-5.97, 1.17, 9.1], [-3.98, 3.52, 9.86], [-5.97, 1.17, 12.27], [-3.98, 3.52, 13.04], [-7.96, 1.17, 14.69], [-5.97, 3.52, 15.47], [-3.99, 1.22, 17.86], [-6.01, 3.6, 18.63], [-5.93, 1.37, 20.31], [-0.18, 2.99, 21.11], [-5.44, 2.34, 34.25], [-6.79, 4.69, 33.36], [-0.16, 2.34, 32.62], [-5.47, 2.34, 31.66], [-6.8, 4.69, 30.74], [-0.18, 2.34, 29.81], [-5.49, 2.35, 28.88], [-6.82, 4.69, 27.96], [-0.19, 2.35, 27.02], [-5.5, 2.33, 26.14], [-6.83, 4.68, 25.17], [-0.2, 2.39, 24.34], [-5.53, 2.27, 23.35], [-6.81, 0.08, 22.61], [-1.46, 4.69, 34.25], [-2.81, 2.34, 33.36], [-4.14, 4.69, 32.62], [-1.49, 4.69, 31.66], [-2.82, 2.34, 30.74], [-4.16, 4.69, 29.81], [-1.51, 4.69, 28.88], [-2.84, 2.35, 27.96], [-4.17, 4.69, 27.01], [-1.52, 0.01, 26.14], [-2.86, 2.35, 25.18], [-4.18, 4.65, 24.33], [-1.55, 0.06, 23.35], [-2.83, 2.26, 22.61]], "relaxed_positions_A": [[-7.96, 1.18, 6.71], [-1.99, 3.52, 7.48], [-1.99, 1.17, 9.1], [-0.0, 3.52, 9.86], [-1.99, 1.17, 12.27], [0.0, 3.52, 13.04], [-3.98, 1.17, 14.69], [-1.99, 3.52, 15.47], [-0.01, 1.12, 17.86], [-2.02, 3.47, 18.64], [-2.01, 1.03, 20.3], [-4.13, 4.01, 21.09], [-3.98, 1.18, 6.71], [-5.97, 3.52, 7.48], [-5.97, 1.17, 9.1], [-3.98, 3.52, 9.86], [-5.97, 1.17, 12.27], [-3.98, 3.52, 13.04], [-7.96, 1.17, 14.69], [-5.97, 3.52, 15.47], [-3.99, 1.23, 17.86], [-6.0, 3.58, 18.64], [-5.98, 1.32, 20.3], [-0.16, 3.02, 21.1], [-5.44, 2.34, 34.26], [-6.79, 4.68, 33.37], [-0.16, 2.34, 32.63], [-5.47, 2.34, 31.66], [-6.8, 4.69, 30.75], [-0.17, 2.34, 29.82], [-5.49, 2.34, 28.88], [-6.82, 4.69, 27.97], [-0.19, 2.34, 27.04], [-5.5, 2.33, 26.16], [-6.83, 4.68, 25.21], [-0.2, 2.4, 24.36], [-5.53, 2.27, 23.38], [-6.81, 0.09, 22.67], [-1.46, 4.69, 34.26], [-2.81, 2.34, 33.37], [-4.14, 4.69, 32.63], [-1.49, 4.69, 31.66], [-2.82, 2.34, 30.75], [-4.15, 4.69, 29.82], [-1.51, 4.69, 28.88], [-2.84, 2.34, 27.97], [-4.17, 4.69, 27.04], [-1.52, 0.01, 26.16], [-2.85, 2.35, 25.21], [-4.18, 4.63, 24.36], [-1.55, 0.07, 23.38], [-2.83, 2.25, 22.67]], "largest_force_eV_per_A": 0.016}, "run_times": ["structure search with the learned potential PET-MAD and D3 (52 atoms): 108 s on 16 vCPUs (AMD EPYC).", "r²SCAN+rVV10 relaxation of a slab in our DFT code, 2 runs (24 to 52 atoms): 25 to 369 s each on 16 vCPUs (AMD EPYC).", "r²SCAN+rVV10 single point of a slab in our DFT code, 4 runs (28 to 52 atoms): 34 to 224 s each on 16 vCPUs (AMD EPYC, Intel Xeon).", "r²SCAN+rVV10 single point of a slab in our DFT code (24 atoms): 48 s on 16 vCPUs (AMD EPYC).", "r²SCAN+rVV10 relaxation of a slab in our DFT code, 2 runs (28 atoms): 31 to 32 s each on 16 vCPUs (AMD EPYC).", "r²SCAN+rVV10 relaxation of a slab in our DFT code (52 atoms): 297 s on 16 vCPUs (AMD EPYC)."]}